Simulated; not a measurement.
{"formula": "In2TiO5", "space_group": "Pnma", "property": "band gap under pressure", "method": {"name": "r²SCAN, from cells of slightly less and more volume with the shape and atoms relaxed, at 0 K", "program": "dft", "known_error": "In our tests of r²SCAN on nine mostly stiff crystals without moments, the gap's dE/d ln V was on average 1.0 eV from the measured one and its dE/dP 7 meV per GPa, though a soft crystal's error per GPa can be many times that."}, "notes": ["The remaining notes are on the crystal's structure and ground state.", "The gap in r²SCAN is typically 20 to 30% too narrow, by our tests."], "structure": {"cell": {"a": 7.278, "b": 3.5, "c": 14.955}, "sites": [["In", "4c", 0.1, 0.25, 0.0835], ["In", "4c", 0.1725, 0.25, 0.7395], ["Ti", "4c", 0.1088, 0.25, 0.4221], ["O", "4c", 0.241, 0.25, 0.3195], ["O", "4c", 0.3464, 0.25, 0.4957], ["O", "4c", 0.3714, 0.25, 0.1487], ["O", "4c", 0.4265, 0.25, 0.9545], ["O", "4c", 0.4391, 0.25, 0.6756]], "relaxed_in": "r²SCAN", "starting_structure": "a calculated one from the Materials Project"}, "values": {"gap_slope_with_pressure_meV_per_GPa": 32.7, "gap_slope_with_log_volume_eV": -5.91, "least_direct_gap_slope_with_log_volume_eV": -6.4, "hydrostatic_bulk_modulus_GPa": 181}, "ground_state": {"method": "r²SCAN", "program": "dft", "energy_above_hull_meV_per_atom": 0, "band_gap_eV": 2.75, "magnetic_order": "none"}, "notes_on_the_results": {"notes": ["With 2% less and more volume (steps of 0.02 in ln V), and the shape and atoms relaxed, the pressure changes by +3.77 and −3.45 GPa, which is a bulk modulus of 181 GPa. Each 1% of volume changes a by 0.44%, b by 0.18% and c by 0.38%.", "The r²SCAN gap changes by +119 meV when squeezed and by −117 meV when stretched, so dE/d ln V is −5.91 eV and dE/dP is 32.7 meV per GPa.", "The least direct gap changes by +129 meV when squeezed and by −127 meV when stretched, so its dE/d ln V is −6.40 eV and its dE/dP is 35.5 meV per GPa."]}, "run_times": {"this_property": ["r²SCAN relaxation in a fixed cell, 6 runs (32 atoms, 108 k-points): from 24 s (2 steps) to 2.2 min (7 steps) on 16 vCPUs (AMD EPYC), summing to 7.7 min.", "r²SCAN single point with band energies, 3 runs (32 atoms, 30 k-points): from 16 s (bands at 38 k-points) to 29 s (bands at 46 k-points) on 16 vCPUs, summing to 61 s.", "Together these used 2.3 vCPU-hours."]}}